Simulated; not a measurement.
{"formula": "Mg2Sn2Bi", "space_group": "P2_1/m", "property": "optical response and colour of a metal", "method": {"name": "r²SCAN+rVV10", "program": "dft", "known_error": "In our tests on 21 metals, its reflectance near 633 nm missed the measured one by 4 percentage points in the median, but by 19 to 28 in copper, TiN and AuAl₂, and in an earlier test by 38 in VN."}, "notes": ["The spectrum is that of independent particles, without local fields or spin–orbit coupling. The free electrons' damping isn't calculated, but taken as 0.1 eV. The transitions between bands are smeared by 0.1 eV, and their lifetimes, which would smooth peaks and dips, are left out.", "A reflectance is a flat surface's at normal incidence, and the colour is that of its mirror reflection in daylight. They and ε are means over polarisations. The film is free-standing and has that mean ε, and the sunlight is AM1.5G. The sphere is far smaller than the wavelength, and a value for a range is a mean over photon energy. The dip is the lowest clear local minimum from 390 to 750 nm, and its place is only rough.", "The lowest plasmon is taken as the first energy at which ε₁ rises through zero with an ε₂ under 2, or under 5 if that zero is sharp. The strongest peak of energy loss can lie far higher. Over 8 eV ε₁ often grazes zero, so the plasmon can be many eV wide, and another zero could have counted. Its energy hasn't been tested against measurement."], "values": {"unscreened_plasma_energy_of_free_electrons_eV": 7.18, "least_unscreened_plasma_energy_over_polarisations_eV": 5.52, "polarisation_of_plasmon_and_onset": "in the direction in which the crystal conducts best", "lowest_plasmon_eV": 13.06, "interband_onset_eV": null, "reflectance_percent": {"450 nm": 58, "550 nm": 81, "633 nm": 86, "650 nm": 87}, "permittivity_at_633_nm": {"ε1": -22, "ε2": 8.7}, "dip_in_reflectance": {"wavelength_nm": 420, "reflectance_percent": 52}, "interband_ε2": {"0.5 eV": 136, "0.75 eV": 90, "1 eV": 46, "1.25 eV": 24, "1.5 eV": 15, "2 eV": 7.7, "3 eV": 9.9, "5 eV": 4.2}, "plasmonic_quality_−ε1/ε2_at_633_nm": 2.6, "colour_CIELAB": {"L*": 92, "a*": -2, "b*": 17, "C*": 18}, "sunlight_absorbed_by_an_opaque_piece_percent": 17, "daylight_through_a_10_nm_film_percent": 35, "width_of_hyperbolic_range_eV": 0.0, "absorption_of_a_small_sphere_in_water_um2_per_um3": {"400 to 700 nm": 19, "700 to 1350 nm": 1.2}, "mean_interband_ε2_from_800_to_2500_nm": 57}, "structure": {"cell": {"a": 6.506, "b": 4.549, "c": 8.893, "beta": 95.3}, "sites": [["Mg", "2e", 0.0313, 0.25, 0.2554], ["Mg", "2e", 0.6591, 0.25, 0.5856], ["Sn", "2e", 0.1806, 0.25, 0.5934], ["Sn", "2e", 0.5321, 0.25, 0.2217], ["Bi", "2e", 0.7986, 0.25, 0.9342]], "relaxed_in": "r²SCAN+rVV10", "starting_structure": "a calculated one from the Alexandria database"}, "ground_state": {"method": "r²SCAN+rVV10", "program": "dft", "energy_above_hull_meV_per_atom": 143, "magnetic_order": "none"}, "notes_on_the_results": {"notes": ["The free electrons' plasma energy is 7.18 eV (8.6 at 44° from a, 7.1 along b and 5.5 at 38° from c). The plasmon is given for light polarised in the direction in which the crystal conducts best. With the transitions between bands, the lowest plasmon lies at 13.06 eV, where that polarisation's ε₁ rises through zero and ε₂, with the free electrons' part, is 0.31.", "Up to 8 eV, the mean ε₂ of the transitions between bands has a local peak of 12 at 3.7 eV. For light polarised in the direction in which the crystal conducts best, the ε₂ of the transitions between bands is already over 1 at 0.3 eV, the lowest energy that is looked at, so no onset is given. A clear window, in which it stays under 1 just above the plasmon, is looked for only where the plasmon lies under 5 eV.", "At 633 nm, depending on the polarisation, the reflectance runs from 82 to 90%, a contrast of 7 points by the unrounded values.", "Between 0.5 and 5 eV, a small sphere of it in water absorbs with its most prominent peak at 2.76 eV, where its cross-section for each volume is 36 μm² per μm³ and ε is −3.7 + 6.4i for the polarisation that absorbs most. By 5 eV that cross-section has risen further, to 74. The sphere's plasmon needs ε₁ near −3.5 and a small ε₂."]}, "run_times": {"this_property": ["r²SCAN+rVV10 single point with independent-particle optics (10 atoms, 224 k-points, 112-point k-mesh for the optics, 138 bands, k·p interpolation between the k-points): 43 s on 16 vCPUs (AMD EPYC)."]}}